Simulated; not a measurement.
{"formula": "MnSnO4", "space_group": "I-4m2", "property": "magnetic ground state among collinear orders", "method": {"name": "r²SCAN+U (U = 1.7 eV on Mn)", "program": "dft", "known_error": "On oxides and halides with a U in our tests, it told rightly whether a magnet has a net moment or is an antiferromagnet in 158 of 184, missed measured ordered moments by 0.3 μB on average, and gave an order to 10 of 11 that really have none. Its competing phases and elements may have used any of our builds. Put on one zero, their energies agreed within 0.13 meV per atom in nine of ten, but about one magnetic run in fifty ended in another state."}, "notes": ["The moments are spins alone, and a site's is that within a sphere whose radius is about 0.4 of its atom's shortest bond.", "A label such as O2 counts that element's sites, in the structure's order.", "The values with spin–orbit coupling rest on a further run, with no atom moved and the spins started along c. All the others leave it out."], "caution": "Some of these results are doubtful; see the notes after them.", "structure": {"cell": {"a": 3.843, "c": 9.793}, "sites": [["Mn", "2a", 0, 0, 0], ["Sn", "2c", 0, 0.5, 0.25], ["O", "4e", 0, 0, 0.1922], ["O", "4f", 0, 0.5, 0.0362]], "relaxed_in": "r²SCAN+U (U = 1.7 eV on Mn)", "starting_structure": "a calculated one from the Alexandria database"}, "values": {"magnetic_order": "ferromagnetic", "kind_of_order_is_decided_in_this_method": false, "net_moment_μB_per_formula_unit": 3.0, "magnetisation_T": 0.48, "site_moments_μB": {"Mn": 2.69, "O2": -0.06}, "with_spin_orbit": {"sizes_of_spin_moments_μB": {"Mn": 2.69}, "net_spin_moment_μB_per_formula_unit": 3.01}, "without_it_on_the_same_k_points": {"sizes_of_spin_moments_μB": {"Mn": 2.69}, "net_spin_moment_μB_per_formula_unit": 3.01}, "list_of_orders": [{"order": "parallel spins", "energy_meV_per_magnetic_atom": 0}, {"order": "spins opposed in none of the Mn–Mn pairs at 3.84 Å and all at 5.60 Å", "energy_meV_per_magnetic_atom": 0.3}, {"order": "spins opposed in 1/4 of the Mn–Mn pairs at 3.84 Å and 1/4 at 5.60 Å", "energy_meV_per_magnetic_atom": 11.3}, {"order": "spins opposed in half of the Mn–Mn pairs at 3.84 Å and half at 5.60 Å", "energy_meV_per_magnetic_atom": 19.7}, {"order": "spins opposed in all of the Mn–Mn pairs at 3.84 Å and half at 5.60 Å", "energy_meV_per_magnetic_atom": 46}]}, "ground_state": {"method": "r²SCAN+U", "program": "dft", "energy_above_hull_meV_per_atom": 147}, "notes_on_the_results": {"notes": ["By their coarse meshes of k-points, the list's energies can be several meV off.", "The crystal lies 147 meV per atom above another structure of this formula, one from our own calculations in space group Pbcn.", "The magnetic order is undecided, since the lowest states are too close to rank with confidence. One of them has opposed spins and no net moment, and the values are for another. The pairs that O bridges at over 140° are Mn–O–Mn at 3.84 Å (159°).", "This is the lowest state found from ten collinear starts. The list's distances and energies, per Mn, are from rougher runs with fewer k-points, on the structure relaxed from parallel spins. With the full k-points, and relaxed only where that promised a gain, the best other state lies 0.3 meV per Mn higher. The list leaves out the state without moments, which lies at +3008.", "The electrons with a U may settle in several states, and this is the lowest that a search found in this cell.", "It is a half-metal, with its gap in the minority spin.", "The crystal comes out as a metal with its U, which suits insulators: a U favours moments, and an order of charges or orbitals that would open a gap can be missed."]}}